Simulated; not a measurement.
{"formula": "Y2RhIr3Ge4", "space_group": "P-4m2", "property": "relaxed structure and formation energy", "method": {"name": "r²SCAN", "program": "dft", "known_error": "On alloys and other crystals with few anions or none in our tests, it missed measured formation enthalpies by 0.05 eV per atom and volumes by 1.5% on average. Its competing phases and elements may have used any of our builds. Put on one zero, their energies agreed within 0.13 meV per atom in nine of ten, but about one magnetic run in fifty ended in another state."}, "notes": ["A learned potential took the relaxation's first steps, and DFT finished it. No distortion of lower symmetry was looked for, except any that an order of spins or orbitals brings, so the crystal may be unstable against one.", "The values with spin–orbit coupling rest on a further run, with no atom moved. All the others leave it out.", "The hull is built from a list of measured and predicted phases of these elements, in the same method. Most of those were relaxed by a learned potential and then loosely by DFT, which in a few left the potential's cell as it was.", "In our tests the cohesive energies of 22 transition metals missed by 0.4 eV per atom on average, and a compound carries its elements' errors in proportion.", "The states at the Fermi level are averaged over about 0.1 eV.", "A label such as Ir1 counts that element's sites, in the structure's order.", "The formation energy is relative to hcp Y (ferromagnetic in r²SCAN, unlike the real metal; the moments lower that metal by about 40 meV per Y atom), fcc Rh, fcc Ir and diamond Ge.", "Our list of phases has no other structure of this formula, so none was compared."], "values": {"formation_energy_eV_per_atom": -0.864, "energy_above_hull_meV_per_atom": 11, "cohesive_energy_eV_per_atom": 5.92, "band_gap_eV": 0.0, "states_at_fermi_level_per_eV_per_atom": 0.47, "unenhanced_sommerfeld_coefficient_mJ_per_K2_per_mol_of_atoms": 1.1, "density_g_per_cm3": 10.77, "volume_Å3_per_atom": 17.7, "magnetic_order": "none", "formation_energy_with_spin_orbit_eV_per_atom": -0.856, "band_gap_with_spin_orbit_eV": 0.0, "states_at_fermi_level_with_spin_orbit_per_eV_per_atom": 0.49, "dimensions_of_bonding": 3, "is_polar": false, "nearest_neighbours_Å": {"Ir–Ge": 2.41, "Rh–Ge": 2.48, "Y–Ir": 3.19}, "neighbours": {"Y": "6 Ir (4 at 3.19 and 2 at 3.31 Å), 8 Ge (4 at 3.21 and 4 at 3.25 Å) and 2 Rh at 3.31 Å [1 more Ge at 3.87 Å]", "Rh": "4 Ge at 2.48 Å, 4 Ir at 2.96 Å and 4 Y at 3.31 Å", "Ir1": "4 Ge at 2.48 Å, 4 Rh at 2.96 Å and 4 Y at 3.31 Å", "Ir2": "5 Ge (1 at 2.41 and 4 at 2.47 Å) and 4 Y at 3.19 Å", "Ge1 and Ge2": "4 Ir at 2.47 Å, 4 Ge at 2.96 Å and 4 Y at 3.25 Å [distorted cuboctahedron]", "Ge3": "3 Ir (1 at 2.41 and 2 at 2.48 Å), 2 Rh at 2.48 Å and 4 Y at 3.21 Å"}, "shortest_distances_of_other_pairs_Å": {"Ir–Ir": 3.96}, "lowest_mixture_of_other_formulas": [{"formula": "Y4Ir7Ge6", "space_group": "Im-3m", "share_of_atoms": 0.637, "formation_energy_eV_per_atom": -0.942, "structure_is_by_analogy": true}, {"formula": "RhGe", "space_group": "Pnma", "share_of_atoms": 0.15, "formation_energy_eV_per_atom": -0.558, "structure_is_from": "the Materials Project"}, {"formula": "YIrGe2", "space_group": "Immm", "share_of_atoms": 0.15, "formation_energy_eV_per_atom": -0.875, "structure_is_from": "the Materials Project"}, {"formula": "YRh2Ge2", "space_group": "I4/mmm", "share_of_atoms": 0.062, "formation_energy_eV_per_atom": -0.955, "structure_is_from": "the Materials Project"}], "energy_above_that_mixture_meV_per_atom": 11}, "structure": {"cell": {"a": 4.193, "c": 10.07}, "sites": [["Y", "2g", 0, 0.5, 0.2538], ["Rh", "1a", 0, 0, 0], ["Ir", "1b", 0.5, 0.5, 0], ["Ir", "2g", 0, 0.5, 0.6302], ["Ge", "1c", 0.5, 0.5, 0.5], ["Ge", "1d", 0, 0, 0.5], ["Ge", "2g", 0, 0.5, 0.8693]], "relaxed_in": "r²SCAN", "before_relaxation": {"source": "a calculated one from the Alexandria database", "space_group": "P-4m2", "cell": {"a": 4.228, "c": 10.14}, "sites": [["Y", "2g", 0, 0.5, 0.254], ["Rh", "1a", 0, 0, 0], ["Ir", "1b", 0.5, 0.5, 0], ["Ir", "2g", 0, 0.5, 0.6296], ["Ge", "1c", 0.5, 0.5, 0.5], ["Ge", "1d", 0, 0, 0.5], ["Ge", "2g", 0, 0.5, 0.8687]]}}, "notes_on_the_results": {"notes": ["No lower state came from starting with parallel or opposed spins."]}, "run_times": {"relaxation_and_ground_state": ["The learned potential PET-MAD, first guess at the structure, which DFT may not use (10 atoms): 11 s on 4 vCPUs (Intel Xeon).", "r²SCAN single point, 9 runs (10 atoms): from 13 s (196 k-points, light settings) to 30 s (196 k-points, spin-polarised, light settings) on 4 vCPUs (AMD EPYC), summing to 2.9 min.", "r²SCAN single point, 3 runs (20 atoms, spin-polarised, light settings): from 16 s (98 k-points) to 30 s (108 k-points) on 16 vCPUs (AMD EPYC), summing to 65 s.", "r²SCAN relaxation (10 atoms, 256 k-points, 6 steps): 13 s on 16 vCPUs (AMD EPYC).", "r²SCAN single point with band energies (10 atoms, 256 k-points, bands at 126 k-points): 13 s on 16 vCPUs (AMD EPYC).", "r²SCAN single point with density of states (10 atoms, 147 k-points, 1,176-point k-mesh for the density of states): 33 s on 4 vCPUs (AMD EPYC).", "r²SCAN+SOC single point with density of states (10 atoms, 147 k-points, 1,176-point k-mesh for the density of states): 35 s on 16 vCPUs (AMD EPYC).", "Together these used 48 vCPU-minutes."]}}